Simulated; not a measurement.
{"formula": "ScIn2VO6", "space_group": "R3", "property": "magnetic ground state among collinear orders", "method": {"name": "r²SCAN+U (U = 1 eV on V)", "program": "our DFT code", "known_error": "On oxides and halides with a U in our tests, it told rightly whether a magnet has a net moment or is an antiferromagnet in 158 of 184, missed measured ordered moments by 0.3 μB on average, and gave an order to 10 of 11 that really have none. Its competing phases and elements may have used any of our builds. Put on one zero, their energies agreed within 0.13 meV per atom in nine of ten, but about one magnetic run in fifty ended in another state."}, "notes": ["The moments are spins alone, and a site's is that within a sphere whose radius is about 0.4 of its atom's shortest bond.", "In our tests on oxides, the gap in r²SCAN with a U missed measured ones by 0.5 eV on average, and was about as often too wide as too narrow."], "caution": "Some of these results are doubtful; see the notes after them.", "values": {"magnetic_order": "antiferromagnetic", "kind_of_order_is_decided_in_this_method": true, "net_moment_μB_per_formula_unit": 0.0, "site_moments_μB": {"V": [1.55, -1.55]}, "list_of_orders": [{"order": "the ground state's order (spins opposed in 2/3 of the V–V pairs at 5.35 Å and 2/3 at 5.67 Å)", "energy_meV_per_magnetic_atom": -0.8}, {"order": "spins opposed in 2/3 of the V–V pairs at 5.35 Å and 1/3 at 5.67 Å", "energy_meV_per_magnetic_atom": -0.6}, {"order": "parallel spins", "energy_meV_per_magnetic_atom": 0}, {"order": "spins opposed in none of the V–V pairs at 5.35 Å and all at 5.67 Å", "energy_meV_per_magnetic_atom": 0.5}]}, "structure": {"cell": {"a": 5.355, "c": 14.255}, "sites": [["Sc", "3a", 0, 0, 0], ["In", "3a", 0, 0, 0.2131], ["In", "3a", 0, 0, 0.7173], ["V", "3a", 0, 0, 0.5044], ["O", "9b", 0.015, 0.3774, 0.7698], ["O", "9b", 0.0203, 0.7165, 0.6004]], "relaxed_in": "r²SCAN+U (U = 1 eV on V)", "starting_structure": "a calculated one from the Alexandria database"}, "ground_state": {"method": "r²SCAN+U", "program": "our DFT code", "energy_above_hull_meV_per_atom": 54}, "repeats": [{"of": "relaxation and ground state", "report": ["VASP relaxed ScIn₂VO₆ again in r²SCAN+U, from our DFT code's structure and magnetic order, with VASP's own PAW files. Our DFT code's values are in brackets.", "It has space group R3, with a = 5.355 Å (5.355 Å), c = 14.257 Å (14.255 Å), and no atom shifted by more than 0.002 Å within the cell.", "Formation energy: −2.517 eV per atom (−2.531).", "Volume: 11.80 Å³ per atom (11.80).", "Gap: 1.28 eV (1.41).", "Largest site moment: 1.55 μB (1.55).", "VASP's U acts within its atomic spheres, on other orbitals than our DFT code's, so the codes differ more than they would without a U. VASP's fitted energies for V and O were matched to our DFT code's results, so the formation energies agree partly by construction.", "The repeat ended in the magnetic order that it was started in.", "VASP can't search for the lowest filling of the d orbitals, so it was started from the one that our DFT code found, and kept that. Started from free atoms instead, it finds the same filling."], "run_times": {"this_calculation": ["The learned potential PET-OMat, finite-difference Hessian to precondition DFT's relaxation (20 atoms): 14 s on 4 vCPUs (AMD EPYC).", "VASP, r²SCAN+U relaxation (20 atoms, 200 k-points, spin-polarised, 2 steps): 45 min on 32 vCPUs (AMD EPYC).", "VASP, r²SCAN+U single point (20 atoms, 200 k-points, spin-polarised): 31 min on 16 vCPUs (AMD EPYC).", "VASP, r²SCAN+U single point with band energies (20 atoms, 200 k-points, bands at 184 k-points, spin-polarised): 55 min on 32 vCPUs (AMD EPYC).", "Together these used 62 vCPU-hours."]}}], "notes_on_the_results": {"notes": ["By their coarse meshes of k-points, the list's energies can be several meV off.", "Spins are opposed in 2/3 of the V–V pairs at 5.35 Å and in 2/3 at 5.67 Å. The spins form alternating (012) layers, 3.9 Å apart.", "This is the lowest state found from five collinear starts. The list's distances and energies, per V, are from rougher runs with fewer k-points, on the structure relaxed from parallel spins. With the full k-points, and relaxed only where that promised a gain, this state lies 0.8 meV per V below parallel spins. Relaxing this order promised next to no gain, so its structure is the one to which the parallel start relaxed. The list leaves out the state without moments, which lies at +1958.", "The electrons with a U may settle in several states, and this is the lowest that a search found in this cell."]}}